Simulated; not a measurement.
{"formula": "Li3TlZn4F12", "space_group": "Im-3", "property": "effective masses", "method": {"name": "r²SCAN without spin–orbit coupling or phonons, as the bare bands' conductivity masses, averaged over each edge's carriers at 300 K", "program": "The DFT code and BoltzTraP2 26.3.1", "known_error": "We have no test on bands as narrow as its holes', whose masses depend strongly on the functional, and whose real carriers often hop as small polarons, while in our tests the electrons' masses of 12 semiconductors were 8% off HSE06's."}, "notes": ["The distance to the next band is the least at one k-point, among the states within 0.1 eV of the edge.", "The remaining notes are on the crystal's structure and ground state.", "Without spin–orbit coupling, the gap in r²SCAN of a halide of Tl or Pb is typically about 10% too narrow."], "structure": {"cell": {"a": 7.652}, "sites": [["Li", "6b", 0, 0.5, 0.5], ["Tl", "2a", 0, 0, 0], ["Zn", "8c", 0.25, 0.25, 0.25], ["F", "24g", 0, 0.1832, 0.3169]], "relaxed_in": "r²SCAN", "starting_structure": "a calculated one from the Alexandria database"}, "values": {"electron_mass_mₑ": 2.8, "electron_density_of_states_mass_mₑ": 3.3, "effective_density_of_conduction_states_at_300_K_per_cm3": 1.5e+20, "conduction_bottom_at": "Γ", "distance_to_the_next_conduction_band_eV": 1.76, "hole_mass_mₑ": 3.3, "hole_density_of_states_mass_mₑ": 4.7, "effective_density_of_valence_states_at_300_K_per_cm3": 2.5e+20, "valence_top_at": "P", "distance_to_the_next_valence_band_eV": 1.12}, "ground_state": {"method": "r²SCAN", "program": "dft", "energy_above_hull_meV_per_atom": 43, "magnetic_order": "none"}, "run_times": {"this_property": ["r²SCAN single point with band energies (20 atoms, 4×4×4 k-mesh, bands at 23 k-points): 14 s on 4 vCPUs (Intel Xeon).", "r²SCAN single point with band energies, 3 runs (20 atoms, 4×4×4 k-mesh): from 5 s (bands at 125 k-points) to 24 s (bands at 320 k-points) on 16 vCPUs, summing to 41 s.", "BoltzTraP2, band interpolation and Boltzmann transport (20 atoms, 2 bands, 108 irreducible k-points): 2 s on 4 vCPUs (AMD EPYC).", "Together these used 12 vCPU-minutes."]}}